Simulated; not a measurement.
{"formula": "Na2CaZrSi2O7F2", "space_group": "P2_1/c", "property": "point defect", "of": {"defect": "O vacancy", "site": ["O", "4e", 0.1343, 0.5194, 0.226]}, "method": {"name": "HSE06 supercell at one k-point, with the atoms held where r²SCAN left them after a search in PBEsol, and corrected for its size", "program": "VASP 6.6.1, with our DFT code for the band gap and the permittivities, and pydefect 0.10.1 for the correction", "known_error": "Seven anion vacancies' levels were 0.5 eV from measured ones on average."}, "notes": ["Only the nearest neighbours are listed, so longer bonds may be left out.", "The remaining notes are on the crystal's structure and ground state.", "The gap in r²SCAN is typically 20 to 30% too narrow, by our tests."], "caution": "Some of these results are doubtful; see the notes after them.", "structure": {"cell": {"a": 7.276, "b": 10.495, "c": 10.018, "beta": 89.93}, "sites": [["Na", "4e", 0.1139, 0.0743, 0.1182], ["Na", "4e", 0.3721, 0.5648, 0.3781], ["Ca", "4e", 0.1278, 0.7017, 0.1076], ["Zr", "4e", 0.3735, 0.197, 0.3892], ["Si", "4e", 0.097, 0.1193, 0.6697], ["Si", "4e", 0.3457, 0.6203, 0.8345], ["O", "4e", 0.1253, 0.6507, 0.8382], ["O", "4e", 0.1343, 0.5194, 0.226], ["O", "4e", 0.1625, 0.143, 0.5156], ["O", "4e", 0.1666, 0.2363, 0.7648], ["O", "4e", 0.381, 0.0245, 0.2861], ["O", "4e", 0.4126, 0.6464, 0.9859], ["O", "4e", 0.4221, 0.7285, 0.7333], ["F", "4e", 0.1331, 0.611, 0.5168], ["F", "4e", 0.3742, 0.1267, 0.9879]], "relaxed_in": "r²SCAN", "starting_structure": "a measured one from the Crystallography Open Database"}, "values": {"host_band_gap_eV": 6.73, "stable_charges": [2, 0], "further_charges_may_be_stable": true, "transition_levels": [{"charges": "+2/0", "above_valence_band_eV": 3.75, "below_conduction_band_eV": 2.98}]}, "ground_state": {"method": "r²SCAN", "program": "our DFT code", "energy_above_hull_meV_per_atom": 0, "magnetic_order": "none"}, "notes_on_the_results": {"notes": ["Charges from +2 to 0 were calculated, in a supercell of 120 atoms whose images lie 12.4 Å apart. There, at one mean-value k-point, away from Γ, VASP relaxed eight defect structures with PBEsol, and then, with r²SCAN, the best at each charge that the defect held. A relaxation stops, often at its first step in the second functional, once it is predicted to gain under 4 meV more in the first or 8 meV in the second, and that gain is counted. One that runs out of steps may have up to 50 meV left. The size correction (after Kumagai and Oba) uses a static permittivity of 7.4 to 13.1 by axis. Of three sites it is on the one that is lowest at a charge of +2, by 0.43 and 2.36 eV in PBEsol. Its other charges were started only there, and on another site its levels may differ. Of the seven sites that O has, only three were calculated.", "VASP then ran HSE06 on three of the defect's structures and on the perfect cell, with the atoms held. Those are the states that were stable in r²SCAN or might become so, and the hybrid hasn't tested any other charge. The valence-band top is the perfect cell's highest level, moved by r²SCAN's step from its k-point to the true top, and the gap of 6.7 eV is HSE06's by our DFT code.", "As the Fermi level rises through the gap, the defect's charge goes from +2 to 0. (+2/0) lies 3.75 eV above the valence-band top and 2.98 eV below the conduction-band bottom. It takes more than one electron at once (negative U), and there the charge +1 lies 0.55 eV higher. No negative state was found to be stable in the gap.", "Counting from the valence-band top, the study from r²SCAN's energies, in the same gap, has (+2/0) at 3.69 eV.", "At a charge of +2, one F atom nearby moves 1.2 Å towards the site, and then has 1 Si at 1.69 Å, 1 Na at 2.28 Å and 1 Ca at 2.39 Å. At a charge of 0, its nearest Si (at first 1.59 Å away) moves about 0.15 Å inwards.", "No run was made at a negative charge, since the search stops where PBEsol shows no level of the defect's own for more electrons, so such a state isn't ruled out.", "HSE06 often makes so wide a gap too narrow, by a few tenths of an eV or, in the widest, by over 2 eV, so levels may lie further from one edge or both than is given, and one just inside the true gap may be missed."]}, "run_times": {"this_property": ["Our DFT code, r²SCAN single point (60 atoms, 16 k-points): 8 s on 16 vCPUs (AMD EPYC).", "Our DFT code, HSE06 single point with band energies (60 atoms, 12 k-points, bands at 3 k-points): 5.2 min on 32 vCPUs (Intel Xeon).", "Our DFT code, r²SCAN single point with band energies (60 atoms, 36 k-points, bands at 4 k-points): 39 s on 16 vCPUs (Intel Xeon).", "Our DFT code, r²SCAN DFPT Γ-point phonons, permittivity and Born charges with their ground state (60 atoms, 16 k-points, further k-points of its own for the field's response): 7.2 min on 16 vCPUs (Intel Xeon).", "pydefect, finite-size charge corrections, 10 runs: 2 to 4 s each on 4 vCPUs (AMD EPYC), summing to 28 s.", "Its runs, timed or not, include those on the perfect crystal, and the semilocal search for the defect's structures."]}}